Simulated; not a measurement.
{"film": "amorphous Ga–Zn oxide (Ga:Zn = 1:5)", "defect": "an oxygen vacancy", "method": "Plane-wave PAW DFT in VASP 6.6.1, with the potentials In_d, Ga_d_GW, Zn, O and H, at 450 eV, in a periodic amorphous cell of about 72 metal atoms, made self-consistent at the one k-point (¼, ¼, ¼). Each run begins with a rough one in PBEsol, which in a charged cell gives a BRMIX warning, as it starts from neutral atoms. Every run is a single point at a structure that r²SCAN relaxed in our DFT code, in a cell that a learned potential had quenched. A defect's structure is a minimum from a search about one site. It needn't be the lowest there, nor its charge the stable one. The cell has one defect for about 100 O, and a uniform background cancels any charge. Its O are matched to the perfect film's by the least movement, which also names any vacant site, and a distance from the defect is from the nearest of that site and its H. The O K edge is the absorption of X-rays by one O's 1s electron, in the dipole approximation, as the mean of three polarisations. The cell is made self-consistent, without spin, with a whole 1s electron or half of one taken from that O and from the cell, in the meta-GGA r²SCAN or LAK. With that density held, the empty levels are found at four special k-points. A line's energy is its level, plus the cost in total energy of the whole hole in the same functional, plus one constant for each method, which puts crystalline ZnO's highest peak at 537.6 eV, the median of seven published spectra, which span 1.1 eV. Lines are Gaussians, 1 eV wide at half height, and there are no vibrations or excitations of a second electron. Everything is for 528 to 548 eV. The edge is where the cross-section first reaches 0.25 Mb, the mean energy is weighted by it, and a peak is a maximum that stands out by 3% of the highest. An initial-state shift is the depth of r²SCAN's 1s level with no hole, less the mean in the perfect cell. For that, the levels of the half of the atoms that lie furthest from the defect are aligned with the perfect cell's. The O is the hydroxyl's, or at a vacancy the one within 4 Å whose level the vacancy changes most, up or down. It's compared with the O at the same site of the perfect film. A film's spectrum would be the mean over all its O. In, Ga and Zn count as bonded to O within 2.65, 2.35 and 2.5 Å, and to H within 2.45, 2.2 and 2.25, and H to O within 1.3.", "film's_making": "The film is modelled by 7 cubic, periodic and stoichiometric cells of 150 atoms, with no surface and no hydrogen of their own. A learned potential cooled each from a melt, at 30 K/ps from 1,900 to 700 K, at no pressure. Most compositions were cooled more slowly, but those like this one then tend to crystallise. 1 more of this film's cells was dropped for beginning to crystallise. r²SCAN relaxed the cells to zero pressure, though a cube keeps a shear stress of about 1 GPa, and aged them: it put a vacancy (neutral, and +2) or a proton at each O, or a hydride beside each metal atom, relaxed, undid that and relaxed again, and kept any form that was over 0.04 eV lower with no O–O or metal–metal bond. A wider search can still find lower ones. A sputtered or ALD film isn't made so, and its structure may differ.", "known_errors": "At three sites in r²SCAN with a whole hole, a 3×3×3 mesh in place of the four k-points changed the cross-section by 1% on average, and moved the edge and peaks by at most 0.1 eV, though a faint peak can come or go. No larger cell was tried, and no second code has repeated a spectrum.", "lab_check": "Six measured peaks of crystalline β-Ga₂O₃, In₂O₃ and Mg(OH)₂ were compared with our nearest ones. On the scale that we had fixed beforehand, from the highest peaks of ZnO and MgO, r²SCAN's with a whole hole were 1.0 eV off on average, or 30% of the peaks' spacing, which misses our bar of 15%. That matched different peaks of MgO, so after seeing the spectra we set the scale here on ZnO alone. On it the miss is 0.5 eV (15%) with a whole hole in either functional, which is no fresh test. Half a hole does as well on the oxides, but gives no separate first peak in the hydroxide. The heights weren't checked, and we found no measured spectrum of a film like these or of a defect.", "series": "O K edges: oxygen vacancies in amorphous Ga–Zn oxide (Ga:Zn = 1:5)", "cell": {"name": "cell 1, site 107", "atoms_with_no_defect": "Ga12 Zn60 O78", "side_Å": 12.43, "film's_density_g/cm³": 5.27}, "charge": "0", "metals_about_the_vacant_site_in_the_perfect_film": "Zn4", "atoms_within_4_Å_of_the_defect_or_described_below,_by_their_numbers_in_this_cell,_xyz_in_Å": "the vacant site: 0.00 0.00 0.00; Zn 49: -0.48 -0.02 -1.37; Zn 40: 0.88 -0.65 1.32; Zn 51: 1.04 1.64 -0.23; Zn 26: -1.58 -1.14 0.71; Zn 50: 2.30 -0.85 -1.38; O 148: -0.30 -2.32 1.57; O 107: 2.20 -1.82 0.31; O 99: -0.10 2.51 -1.58; O 114: 0.67 -0.76 -2.80; O 95: -2.28 0.44 -1.90; O 128: 2.73 0.99 -0.79; O 141: 0.46 0.16 3.01; O 120: -2.60 0.02 1.90; Zn 58: -2.09 2.36 -1.32; Zn 18: 0.86 -3.32 0.27; Zn 36: -1.28 0.98 3.13; O 103: -2.71 -2.27 -0.47; O 94: 1.13 3.30 0.76; O 100: 0.07 -3.64 -1.49; Zn 44: -3.65 -0.82 -1.27", "O": "atom 148", "is": "the most changed O within 4 Å", "neighbours_(and_how_many_O_each_metal_has)": "Zn at 1.90 Å (4 O), Zn at 1.94 Å (3 O), Zn at 2.01 Å (4 O), Zn at 2.06 Å (3 O)", "from_the_defect_Å": 2.82, "in_the_perfect_film": "Zn at 1.88 Å (4 O), Zn at 1.97 Å (4 O), Zn at 2.01 Å (4 O), Zn at 2.06 Å (4 O)", "moved_from_there_Å": 0.05, "initial-state_shift_in_r²SCAN_eV": 0.04, "of_which_the_change_from_the_perfect_film_eV": 0.23, "absorption_in_the_perfect_film": {"cross-section_in_Mb_at_every_0.5_eV_from_528_eV": {"r²SCAN, whole hole": "0.00 0.00 0.00 0.00 0.00 0.01 0.04 0.13 0.29 0.41 0.48 0.58 0.67 0.76 0.86 0.92 1.01 1.13 1.21 1.11 0.90 0.78 0.74 0.64 0.51 0.42 0.38 0.34 0.34 0.37 0.37 0.35 0.32 0.35 0.41 0.43 0.39 0.35 0.33 0.33 0.34", "r²SCAN, half a hole": "0.00 0.00 0.00 0.00 0.01 0.04 0.11 0.22 0.32 0.38 0.45 0.52 0.58 0.66 0.74 0.83 1.01 1.24 1.36 1.32 1.19 1.10 1.03 0.88 0.72 0.60 0.49 0.45 0.48 0.49 0.46 0.40 0.42 0.48 0.51 0.48 0.43 0.40 0.38 0.38 0.37", "LAK, whole hole": "0.00 0.00 0.00 0.00 0.00 0.02 0.07 0.18 0.33 0.41 0.46 0.56 0.68 0.77 0.85 0.91 0.99 1.10 1.16 1.02 0.84 0.76 0.70 0.60 0.49 0.40 0.36 0.32 0.32 0.35 0.36 0.34 0.32 0.36 0.41 0.41 0.38 0.34 0.33 0.33 0.33"}, "peaks_in_eV_(and_Mb)": {"r²SCAN, whole hole": "537.0 (1.21), 542.8 (0.38), 545.4 (0.43)", "r²SCAN, half a hole": "537.1 (1.36), 542.3 (0.49), 545.0 (0.51)", "LAK, whole hole": "536.9 (1.16), 542.8 (0.36), 545.3 (0.42)"}, "edge_eV": {"r²SCAN, whole hole": 531.88, "r²SCAN, half a hole": 531.65, "LAK, whole hole": 531.74}, "mean_energy_eV": {"r²SCAN, whole hole": 538.62, "r²SCAN, half a hole": 538.94, "LAK, whole hole": 538.56}}, "absorption_with_the_defect": {"cross-section_in_Mb_at_every_0.5_eV_from_528_eV": {"r²SCAN, whole hole": "0.00 0.00 0.00 0.00 0.00 0.02 0.10 0.23 0.31 0.44 0.56 0.58 0.65 0.76 0.82 0.87 0.98 1.01 0.99 0.94 0.83 0.76 0.76 0.70 0.56 0.45 0.40 0.36 0.34 0.37 0.39 0.40 0.34 0.33 0.39 0.42 0.40 0.37 0.34 0.34 0.34", "r²SCAN, half a hole": "0.00 0.00 0.00 0.00 0.02 0.09 0.20 0.28 0.37 0.48 0.51 0.52 0.61 0.72 0.78 0.93 1.05 1.07 1.14 1.11 1.02 1.02 1.03 0.90 0.74 0.62 0.51 0.46 0.47 0.50 0.50 0.43 0.40 0.45 0.49 0.48 0.45 0.41 0.39 0.38 0.36", "LAK, whole hole": "0.00 0.00 0.00 0.00 0.00 0.04 0.14 0.24 0.32 0.47 0.55 0.57 0.67 0.75 0.80 0.86 0.96 0.96 0.97 0.88 0.77 0.73 0.73 0.66 0.54 0.43 0.38 0.34 0.33 0.35 0.38 0.38 0.33 0.33 0.38 0.41 0.39 0.36 0.34 0.33 0.33"}, "peaks_in_eV_(and_Mb)": {"r²SCAN, whole hole": "536.3 (1.02), 543.3 (0.40), 545.5 (0.42)", "r²SCAN, half a hole": "537.1 (1.14), 542.8 (0.51), 545.1 (0.49)", "LAK, whole hole": "536.2 (0.97), 543.3 (0.39), 545.5 (0.41)"}, "edge_eV": {"r²SCAN, whole hole": 531.62, "r²SCAN, half a hole": 531.27, "LAK, whole hole": 531.55}, "mean_energy_eV": {"r²SCAN, whole hole": 538.63, "r²SCAN, half a hole": 538.82, "LAK, whole hole": 538.56}}, "change_from_the_perfect_film_eV": {"edge": {"r²SCAN, whole hole": -0.26, "r²SCAN, half a hole": -0.38, "LAK, whole hole": -0.18}, "mean energy": {"r²SCAN, whole hole": 0.0, "r²SCAN, half a hole": -0.12, "LAK, whole hole": 0.0}}, "run_times": ["r²SCAN ground state, with core levels and field gradients, in VASP, 2 runs (149 to 150 atoms): 291 to 415 s each on 16 vCPUs (AMD EPYC, Intel Xeon).", "r²SCAN single point with a core hole, and its absorption at that density, in VASP, 2 runs (149 to 150 atoms): 1,806 to 1,825 s each on 16 vCPUs (AMD EPYC).", "r²SCAN single point with half a core hole, and its absorption at that density, in VASP, 2 runs (149 to 150 atoms): 1,297 to 1,304 s each on 16 vCPUs (AMD EPYC).", "LAK single point with a core hole, and its absorption at that density, in VASP, 2 runs (149 to 150 atoms): 1,449 to 1,477 s each on 16 vCPUs (AMD EPYC, Intel Xeon).", "LAK ground state, with core levels and field gradients, in VASP, 2 runs (149 to 150 atoms): 472 to 597 s each on 16 vCPUs (AMD EPYC)."]}